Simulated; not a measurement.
{"formula": "Sr2MgMoO6", "space_group": "P2_1/c", "property": "relaxed structure and formation energy", "method": {"name": "r²SCAN", "program": "dft", "known_error": "On oxides and halides in our tests, it missed measured formation enthalpies by 0.07 eV per atom and volumes by 1% on average. Its competing phases and elements may have used any of our builds. Put on one zero, their energies agreed within 0.13 meV per atom in nine of ten, but about one magnetic run in fifty ended in another state."}, "notes": ["A learned potential took the relaxation's first steps, and DFT finished it. No distortion of lower symmetry was looked for, except any that an order of spins or orbitals brings, so the crystal may be unstable against one.", "The hull is built from a list of measured and predicted phases of these elements, in the same method. Most of those were relaxed by a learned potential and then loosely by DFT, which in a few left the potential's cell as it was.", "In our tests the cohesive energies of 22 transition metals missed by 0.4 eV per atom on average, and a compound carries its elements' errors in proportion.", "A label such as O1 counts that element's sites, in the structure's order.", "The formation energy is relative to fcc Sr (ferromagnetic in r²SCAN, unlike the real metal; the moments lower that metal by about 8 meV per Sr atom), hcp Mg, bcc Mo and O₂ molecules.", "The gap in r²SCAN is typically 20 to 30% too narrow, by our tests."], "structure": {"cell": {"a": 5.603, "b": 5.577, "c": 9.662, "beta": 125.38}, "sites": [["Sr", "4e", 0.2519, 0.0085, 0.7498], ["Mg", "2a", 0, 0, 0], ["Mo", "2d", 0.5, 0, 0.5], ["O", "4e", 0.2129, 0.003, 0.2593], ["O", "4e", 0.2712, 0.7288, 0.0239], ["O", "4e", 0.2966, 0.2457, 0.0241]], "relaxed_in": "r²SCAN", "before_relaxation": {"source": "a calculated one from the Alexandria database", "space_group": "P2_1/c", "cell": {"a": 5.667, "b": 5.656, "c": 9.794, "beta": 125.29}, "sites": [["Sr", "4e", 0.2526, 0.0164, 0.7497], ["Mg", "2a", 0, 0, 0], ["Mo", "2d", 0.5, 0, 0.5], ["O", "4e", 0.2075, 0.0065, 0.2591], ["O", "4e", 0.2644, 0.7201, 0.0264], ["O", "4e", 0.3083, 0.2365, 0.0271]]}}, "values": {"formation_energy_eV_per_atom": -2.898, "energy_above_hull_meV_per_atom": 0, "cohesive_energy_eV_per_atom": 5.7, "band_gap_eV": 2.58, "gap_is_direct": true, "least_direct_gap_eV": 2.58, "density_g_per_cm3": 5.28, "volume_Å3_per_atom": 12.31, "magnetic_order": "none", "dimensions_of_bonding": 3, "is_polar": false, "nearest_neighbours_Å": {"Mo–O": 1.91, "Mg–O": 2.06, "Sr–O": 2.55}, "neighbours": {"Sr": "12 O at 2.55 to 3.05 Å [SrO₁₂ cuboctahedron]", "Mg": "6 O at 2.06 Å [MgO₆ octahedron]", "Mo": "6 O (2 at 1.91 and 4 at 1.92 Å) [MoO₆ octahedron]", "O1": "1 Mo at 1.91 Å, 1 Mg at 2.06 Å and 4 Sr at 2.55 to 3.05 Å", "O2": "1 Mo at 1.92 Å, 1 Mg at 2.06 Å and 4 Sr at 2.61 to 3.02 Å", "O3": "1 Mo at 1.92 Å, 1 Mg at 2.06 Å and 4 Sr at 2.60 to 3.03 Å"}, "shortest_distances_of_other_pairs_Å": {"Sr–Mg": 3.37, "Sr–Mo": 3.38, "Sr–Sr": 3.94, "Mg–Mo": 3.94}, "lowest_mixture_of_other_formulas": [{"formula": "Sr3MoO6", "space_group": "P1", "share_of_atoms": 0.5, "formation_energy_eV_per_atom": -2.873, "structure_is_by_analogy": true}, {"formula": "SrMoO4", "space_group": "I4_1/a", "share_of_atoms": 0.3, "formation_energy_eV_per_atom": -2.772, "structure_is_from": "the Materials Project"}, {"formula": "MgO", "space_group": "Fm-3m", "share_of_atoms": 0.2, "formation_energy_eV_per_atom": -2.973, "structure_is_from": "the Materials Project"}], "energy_above_that_mixture_meV_per_atom": -36}, "measured": ["Measured at an unlisted temperature, in space group P-1: a = 5.566 Å, b = 5.567 Å, c = 5.582 Å, α = 119.89°, β = 119.90° and γ = 90.00° (Bernuy-Lopez et al., Chemistry of Materials, 2007; COD 4001302). The relaxed volume is 0.3% larger. The relaxed crystal has another symmetry than the measured one: its cell's shape differs by strains of up to 0.4%, and its atoms are displaced by up to 0.24 Å. The measured crystal has half as many atoms in its primitive cell.", "The measured optical gap is 2.7 eV, at room temperature, from the onset of optical absorption, for the crystal whose published structure has space group P-1 (quoted by Berger and Neaton, Physical Review B, 2012).", "Measured on Sr2MgMoO6 (I4/m): band gap 2.7 eV (powder, diffuse reflectance).", "Measured on Sr2MgMoO6 (P-1): volume 12.29 Å³/atom (diffraction).", "Measured on Sr2MgMoO6 (P-1): volume 12.27 Å³/atom (diffraction)."], "notes_on_the_results": {"notes": ["Through its 12 O, Sr shares faces with 6 Sr, 4 Mg and 4 Mo, and corners with 12 Sr. Through its 6 O, Mg shares faces with 8 Sr, and corners with 6 Mo. Through its 6 O, Mo shares faces with 8 Sr, and corners with 6 Mg.", "Another structure of this formula, in space group I4/m, is level with the crystal, and has nearly the same volume.", "The relaxed crystal is itself among the listed phases, one from Alexandria.", "No moments survive from a start with parallel spins.", "The band gap is direct, at Γ. The valence bands are as high at a point near k = (0, 0, 0.33), to within 0.01 eV. Here k is in the reciprocal axes of the conventional cell."]}, "run_times": {"relaxation_and_ground_state": ["The learned potential PET-MAD, first guess at the structure, which DFT may not use (20 atoms): 16 s on 4 vCPUs (AMD EPYC).", "r²SCAN single point (20 atoms, 36 k-points, spin-polarised): 19 s on 4 vCPUs (AMD EPYC).", "r²SCAN relaxation, 2 runs (20 atoms): 10 s (150 k-points, 2 steps) and 11 s (36 k-points, 7 steps) on 16 vCPUs.", "r²SCAN single point with band energies (20 atoms, 36 k-points, bands at 92 k-points): 12 s on 16 vCPUs (AMD EPYC).", "r²SCAN single point with band energies, 3 runs (20 atoms, 36 k-points): from 12 s (bands at 10 k-points) to 28 s (bands at 30 k-points) on 4 vCPUs (AMD EPYC), summing to 64 s.", "Together these used 15 vCPU-minutes."]}}